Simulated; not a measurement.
{"formula": "LaAsO4", "space_group": "I4_1/a", "property": "elastic stiffness", "method": {"name": "r²SCAN, from the stresses under strains of about 1% with the atoms relaxed, at 0 K", "program": "dft", "known_error": "In our tests of r²SCAN on semiconductors and insulators without moments, the bulk modulus was typically 6% from the measured one (167 crystals), and the shear modulus 4%, mostly too high (57)."}, "notes": ["The constants are the independent ones, in Voigt's notation, with x along a and y in the plane of a and b.", "The first three moduli are a polycrystal's, as Hill's means of Reuss's and Voigt's bounds, and they give the sound speeds and the Debye temperature. The hydrostatic bulk modulus is a single crystal's, in the limit of zero pressure. The minimum conductivity is Cahill's estimate of what vibrations alone would carry in the same solid fully disordered, at high temperature, and isn't the crystal's.", "An elastically stable crystal can still have unstable vibrations.", "The remaining notes are on the crystal's structure and ground state.", "A real form can lie above another if it is made at high pressure or temperature. DFT can also misrank two forms, as r²SCAN puts rutile above anatase, and hcp Co above bcc.", "The gap in r²SCAN is typically 20 to 30% too narrow, by our tests."], "caution": "The crystal's structure or ground state is in some doubt; see the notes after the results.", "structure": {"origin_choice": 2, "cell": {"a": 5.189, "c": 11.883}, "sites": [["La", "4a", 0, 0.25, 0.125], ["As", "4b", 0, 0.25, 0.625], ["O", "16f", 0.1289, 0.0059, 0.7014]], "relaxed_in": "r²SCAN", "starting_structure": "a calculated one from the Materials Project"}, "values": {"bulk_modulus_GPa": 137, "shear_modulus_GPa": 51.8, "young_modulus_GPa": 138, "poisson_ratio": 0.33, "elastically_stable": true, "elastic_constants_GPa": {"C11": 214, "C12": 118, "C13": 98.0, "C33": 188, "C44": 55.4, "C66": 64.0, "C16": -26.7}, "density_g_per_cm3": 5.77, "hydrostatic_bulk_modulus_GPa": 137, "bulk_modulus_bounds_GPa": [137, 138], "shear_modulus_bounds_GPa": [48.6, 55.1], "universal_anisotropy_index": 0.68, "bulk_over_shear_modulus": 2.65, "young_moduli_along_x_y_z_GPa": [111, 111, 131], "linear_compressibilities_along_x_y_z_per_TPa": [2.09, 2.09, 3.13], "longitudinal_sound_speed_km_per_s": 5.99, "transverse_sound_speed_km_per_s": 3.0, "mean_sound_speed_km_per_s": 3.36, "debye_temperature_K": 422, "minimum_lattice_thermal_conductivity_W_per_m_K": 1.2}, "ground_state": {"method": "r²SCAN", "program": "dft", "energy_above_hull_meV_per_atom": 8, "magnetic_order": "none"}, "notes_on_the_results": {"notes": ["The remaining notes are on the crystal's structure and ground state.", "The crystal lies 8 meV per atom above another structure of this formula, one from the Materials Project in space group P2_1/c."]}, "run_times": {"this_property": ["r²SCAN relaxation in a fixed cell for the elastic constants, 5 runs (12 atoms, 128 k-points): from 7 s (2 steps) to 28 s (7 steps) on 16 vCPUs (AMD EPYC), summing to 92 s."]}}